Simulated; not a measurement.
{"formula": "MnS2", "space_group": "Pa-3", "property": "the elastic constants, and the bulk, shear and Young's moduli", "method": {"name": "small strains, starting from the crystal as relaxed in LAK", "program": "VASP 6.6.1", "run_in": "LAK", "as_run": ["VASP strained the relaxed crystal, in LAK."], "in_general": "The cell is strained slightly along each independent direction, its atoms are relaxed, and the elastic constants are read from the stresses, in the ground state's own method and magnetic order. The moduli are Hill's means for a dense polycrystal at 0 K. They say how a perfect crystal gives at first, and nothing of when it yields or breaks. Our DFT code, VASP or ABINIT gives the forces and stresses, and our own scripts fit the constants to them. Outside our DFT code they also relax the atoms, and they correct VASP's stress for its cutoff."}, "notes": ["VASP strained the relaxed crystal, in LAK."], "structure": {"cell": {"a": 6.164}, "sites": [["Mn", "4a", 0, 0, 0], ["S", "8c", 0.4025, 0.4025, 0.4025]], "relaxed_in": "LAK", "starting_structure": "a measured one from the Crystallography Open Database"}, "values": {"bulk_modulus_in_GPa": 66, "shear_modulus_in_GPa": 37, "Young's_modulus_in_GPa": 94}, "notes_on_the_results": {"notes": ["Elastic constants in GPa (atoms relaxed under strains of about 1%, averaged over magnetic domains): C₁₁ = 116, C₁₂ = 41.8, C₄₄ = 37.4.", "A polycrystal, by Hill's mean: bulk modulus 66.4 GPa, shear modulus 37.2 GPa, Young's modulus 94.0 GPa, Poisson's ratio 0.26."]}, "run_times": {"this_calculation": ["The learned potential PET-OMat, finite-difference Hessian to precondition DFT's relaxation, 7 runs (24 atoms): 9 to 10 s each on 4 vCPUs (Intel Xeon), summing to 66 s.", "VASP, LAK relaxation in a fixed cell for the elastic constants, 6 runs (24 atoms, 48 k-points, spin-polarised): from 25 min to 69 min (both of those: 6 steps) on 32 vCPUs, summing to 4.1 h.", "VASP, LAK relaxation in a fixed cell for the elastic constants (24 atoms, 48 k-points, spin-polarised, 3 steps): 35 min on 16 vCPUs (AMD EPYC).", "Together these used 140 vCPU-hours."]}}